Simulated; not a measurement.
{"step": "AlH(CH3)2* → AlH(CH3)* + CH3*", "covered_by": "CH3*, 14 in the cell, or 10.2 a nm²", "face": "γ-TiAl(110)", "about": "Part of a network of reactions for the thermal atomic layer deposition of TiAl on itself. The slab was cut from the crystal at rev-vdW-DF2's lattice (a = 2.808, c = 4.064 Å), and is 8.4 Å thick, with its lowest 57% of atoms held and Al outermost. Its indices are those of the usual four-atom cell, whose a is √2 times that one. In rev-vdW-DF2 it had the lowest surface energy, by only 1 to 3%, of 8 endings of 5 low-index faces that aren't polar, each in its smallest cell, at chemical potentials midway between those of the film's equilibria with its two neighbouring solids. In rev-vdW-DF2's tests of this slab with Cl, CO and an adatom, a finer k-mesh than the energies' moved an energy of adsorption by up to 0.02 eV (1.3%), a wider cell (where the site was the same) by 0.02 eV (1.4%), and more held layers by 0.09 eV (6.0%), where the percentages are of those energies' mean size. The film is taken to be this form of the crystal, though it may grow in another, or be amorphous. The clean slab has no moment in rev-vdW-DF2, but r²SCAN+rVV10 has a magnetic state that is 5 meV an atom lower, which isn't used.", "method": "Plane-wave PAW DFT in our DFT code. rev-vdW-DF2 made the structures and vibrations, from starts that learned potentials proposed, and r²SCAN+rVV10, optB88-vdW and RPBE are single points on those structures. optB88-vdW is close kin to rev-vdW-DF2, so their agreement shows little. RPBE has no dispersion, so it binds large fragments too weakly, to the slab and to each other. A star marks what is adsorbed. Energies are electronic, with no zero-point energy unless they say so. PET-MAD ran with D3 dispersion. The slab is Al48Ti36, with its lowest 48 atoms held, in a cell of 1.37 nm² by 27.5 Å, with a dipole correction. Its k-mesh is 2×2 shifted for structures and 3×3 for energies, which are extrapolated from a Gaussian smearing of 0.2 eV. Each energy had a search for lower electronic states. rev-vdW-DF2's also tested for a magnet, and the other methods have spin only where it found one. In a bond or a structure the slab's atoms are marked (s) and the layer's (l), and z is from the slab's highest atom under the layer alone. Atoms count as bonded within 1.22 times the sum of their covalent radii plus 0.1 Å, and hollows of different stacking aren't told apart. Wavenumbers are with the slab held still, so by the reduced mass the stretch of a bond to one of its atoms is too low, by up to about half where that atom is much the lighter. The layer is held still too, so the stretch of a heavy atom's bond to one of its light atoms can be several times too low. The layer's copies are spectators, and whatever the equation names is added to them. Every structure has that same count, which stay whole on the slab but are arranged anew, and its energy is taken against the layer alone, as its own search arranged it, which needn't be the lowest way. What is added can squeeze the spectators into the rest of a small cell, which can cost more than on a wide face at this coverage. Only a metal atom that is added, bare or in a complex, may bond to spectators, and not if one of its ligands is their like. Any other bond to one counts as another species, and so as another step. Whether such a layer would form, or last at a process's temperature, isn't tested here. Each reactant and product is at its lowest found, in a cell of its own with the whole layer. But AlH(CH3)2* was sought by landing the free molecule, so a lower form may lie behind a barrier. A path may pass through such a form, and the values still count from the given one.", "the_layer_alone_in_rev-vdW-DF2": {"copies_by_their_bonds": {"C to 1 Al": 10, "C to 1 Al and 2 Ti; H to 1 Ti (×2)": 4}, "it_rebuilds_the_face": "It moves atoms of the slab by up to about 1.7 Å."}, "search": "The learned potential PET-MAD began 36 scans and 80 guesses with the bonds half made, tried tops in 112 further arrangements of the spectators, and refined the lowest. DFT tried 3 of its lowest paths, and a lower one may exist. Moves between sites, of the spectators too, are taken to be faster than the step.", "known_errors": ["Against 15 barriers of small molecules on Ru, Rh, Ir and NiAl, derived from measurements (three are those of functionals that match molecular beams, one of them RPBE), the mean absolute error was 0.41 eV (46% of the mean size) in rev-vdW-DF2, 0.50 (55%) in r²SCAN+rVV10, 0.35 (39%) in optB88-vdW and 0.16 (18%) in RPBE. On average rev-vdW-DF2 put the 7 from the gas 0.56 eV (77%) too low, the 5 splittings on the surface 0.29 eV (31%) too low and the 3 recombinations 0.28 eV (22%) too high. In rev-vdW-DF2, 29 differences between them of over 0.2 eV (0.87 on average) were 58% off, and 86% had the right sign. So rev-vdW-DF2 missed our pass mark (0.2 eV and 25%, with differences under 50% off and 85% right in sign). RPBE met it. Trends between faces are barely tested. No measured case had a halogen, a precursor or a large ligand, or was on Mo or a silicide.", "In all 26 whole reactions that were checked against tabulated enthalpies (of metal halides, carbonyls and RuO₄), all four methods put the way from the gaseous precursor to the film too far uphill, by a mean 1.6 to 1.9 eV a molecule (47% to 57% of the mean size). Their spread doesn't show this error, and how it's shared among the steps is unknown.", "That check is of clean faces. Among spectators only two values were checked, water's binding among O on Ru and CO's barrier to burning among O on Rh (with 0.44 of a layer, against the measured 0.5), and the mean absolute error was 0.18 eV (20% of the mean size) in rev-vdW-DF2, 0.33 (37%) in r²SCAN+rVV10, 0.18 (21%) in optB88-vdW and 0.27 (30%) in RPBE. These are too few for a pass.", "A lower arrangement may exist. A fragment that is no step's reactant has seldom had such a start.", "Of 161 random states and tops on covered faces, a search twice as long from another seed found one lower by over 0.1 eV for 29 (18%), by 1.12 eV at most, and only a higher one for 25. It found one for 1 of the 2 that had none.", "In 14 random cases with no spin in the narrower cells, VASP's r²SCAN+rVV10 gave the saddles' heights over their two ends within 0.008 eV of this program's on average (1.0% of their mean size), and 0.04 eV at worst."], "outcome": "The top is a saddle that was converged on DFT's forces, with a negative curvature along its mode. DFT relaxations from its two sides gave the structures before and after it. Those could stop at 0.05 eV/Å, so either may be a shelf and no true minimum.", "top_above_the_reactants_eV": {"covered": {"rev-vdW-DF2": 2.96, "r²SCAN+rVV10": 3.08, "optB88-vdW": 3.09, "RPBE": 3.72, "range": "0.76 eV, 24% of their mean size (0.13 eV without RPBE)"}}, "top_above_the_free_molecule_eV": {"covered": {"rev-vdW-DF2": 2.45, "r²SCAN+rVV10": 2.5, "optB88-vdW": 2.47, "RPBE": 3.85, "range": "1.40 eV, 50% of their mean size (0.05 eV without RPBE)", "signs": "agree"}}, "rates": {"about": "By transition-state theory, at kT/h over the highest in free energy of the top and the two sides, with no tunnelling, diffusion or count of equivalent paths. Where two fragments meet, a constant is per site, and is to be multiplied by both coverages. The adsorbate's atoms vibrate harmonically on a rigid slab, with imaginary modes and those under 50 cm⁻¹ raised to that, which understates the entropy of what is loosely bound. They leave out the layer's own vibrations and the entropy of its arrangements. The products apart have no energy here, so no rise to them is counted.", "°C": [200, 300, 400], "forward": {"rev-vdW-DF2_zero_point_change_to_the_top_eV": -0.01, "rev-vdW-DF2_prefactor_over_the_top_at_300_°C_per_s": "9.3e+10", "log10_rate_constant_per_s": {"rev-vdW-DF2": [-20.4, -14.9, -11.1], "r²SCAN+rVV10": [-21.7, -16.0, -12.0], "optB88-vdW": [-21.8, -16.1, -12.1], "RPBE": [-28.5, -21.7, -16.8], "range": [8.1, 6.8, 5.7], "range_without_RPBE": [1.4, 1.2, 1.0]}}, "from_the_gas": {"about": "Of an ideal gas that is trapped at every collision, and then either leaves or takes this step, on 15 sites a nm². It assumes a free way to where the path begins, which may be a ready hole in the layer, so the real chance may be orders of magnitude lower.", "collisions_per_site_and_s_at_10_Pa": [11000.0, 9600.0, 8900.0], "log10_chance_per_collision_if_the_way_in_is_free": {"rev-vdW-DF2": [-32.6, -27.9, -24.5], "r²SCAN+rVV10": [-33.2, -28.3, -24.9], "optB88-vdW": [-32.8, -28.0, -24.7], "RPBE": [-47.5, -40.2, -35.0], "range": [14.9, 12.3, 10.5], "range_without_RPBE": [0.6, 0.4, 0.4]}}}, "in_rev-vdW-DF2": {"apart": {"AlH(CH3)2*": "it lies clear of the slab", "CH3*": "C to 1 Al"}, "along_the_path": {"before": {"eV_against_the_top_on_the_structures_mesh": -1.62, "parting_Al1–C6_Å": 2.0, "bonded": "Al to 1 Al; H to 1 Al and 1 Ti"}, "top": {"eV_against_the_top_on_the_structures_mesh": 0.0, "parting_Al1–C6_Å": 3.26, "bonded": "Al to 2 Al and 2 Ti; H to 1 Al and 1 Ti"}, "after": {"eV_against_the_top_on_the_structures_mesh": -0.52, "parting_Al1–C6_Å": 5.22, "bonded": "Al to 2 Al and 2 Ti; H to 1 Al and 1 Ti"}}, "at_the_top": {"bonds_to_the_slab_Å": {"Al1–Al(s)": [2.56, 2.93], "Al1–Ti(s)": [2.91, 3.19], "H10–Al(s)": [1.86], "H10–Ti(s)": [1.94]}, "own_bonds_Å": {"Al1–C2": 1.97, "Al1–H10": 1.8}, "bader_charge_e": "not given, as its basins were doubtful", "work_function_eV": {"the_layer_alone": 4.54, "with_it": 4.47}, "moment_of_the_cell_μB": 0.62, "wavenumbers_cm-1": "241i 100 137 148 160 180 208 246 255 324 371 394 605 635 658 770 900 1004 1069 1167 1364 1372 1399 1402 2962 3004 3037 3068 3160 3173", "to_the_nearest_spectators_Å": ["H5–H(l) 1.96", "H9–H(l) 2.29", "C6–H(l) 2.36"], "structure_Å": "Al1 0.00 0.00 0.63; C2 -0.57 0.87 2.31; H3 0.25 0.74 3.03; H4 -1.46 0.38 2.71; H5 -0.77 1.94 2.20; C6 0.23 -1.97 3.22; H7 1.08 -1.40 3.59; H8 -0.74 -1.71 3.63; H9 0.41 -3.02 2.98; H10 -1.22 -0.97 -0.27; Ti(s) -0.30 -1.31 -1.95; Ti(s) -0.08 1.49 -2.18; Al(s) -2.38 0.27 -1.05; Al(s) 1.96 -0.03 -1.02; H(l) -2.14 3.33 2.03; H(l) 1.59 -4.29 1.49; H(l) -1.69 -2.29 1.91"}}, "notes": ["AlH(CH3)2* is bound differently on the clean face (Al to 2 Al and 2 Ti; C to 1 Al; H to 1 Al and 1 Ti), so the two faces' values are of unlike states.", "The clean face's top is no saddle.", "In RPBE the reactant lies above the free molecule at this structure, so barriers and rates from that state mean little there."], "doubts": ["Some of these results are doubtful; see the notes after them."], "notes_on_the_results": {"doubts": ["AlH(CH3)2*, with the layer, moves an atom of the slab by about 1.62 Å, so it doesn't simply lie on the face as that was cut.", "In rev-vdW-DF2 1 of 5 starts of AlH(CH3)2* didn't stay as they were. The lowest of those became AlH(CH3)* + CH3*, 0.03 eV above the given state, which may be short-lived.", "On PET-MAD 21 of 112 starts of AlH(CH3)2* broke up, so it may split where it reaches the slab, as most of those starts put it in a ready hole in the layer. Its state is only the lowest that stayed whole.", "CH3*, with the layer, moves an atom of the slab by about 1.75 Å, so it doesn't simply lie on the face as that was cut.", "The top, with the layer, moves an atom of the slab by about 1.64 Å, so it doesn't simply lie on the face as that was cut.", "The top has a moment, but r²SCAN+rVV10 would make the whole slab a magnet. So that method ran without spin, and its energy includes rev-vdW-DF2's change with spin, of -0.11 eV."]}, "run_times": ["a search for a fragment's layers with the learned potential PET-MAD (172 atoms): 9,040 s on 16 vCPUs (AMD EPYC).", "anneals by molecular dynamics, and relaxations with a learned potential, and not DFT (140 atoms): 114 s on one shared H100.", "relaxations with a learned potential, and not DFT (140 atoms): 2 s on one shared H100.", "rev-vdW-DF2 relaxation of a slab in our DFT code, 5 runs (140 atoms): 107 to 303 s each on 16 vCPUs (AMD EPYC, Intel Xeon).", "rev-vdW-DF2 single point on a slab in our DFT code, with a search for lower electronic states, 6 runs (140 to 150 atoms): 30 to 1,522 s each on 16 vCPUs (AMD EPYC, Intel Xeon).", "a search for a fragment's poses with the learned potential PET-MAD (94 atoms): 965 s on 16 vCPUs (AMD EPYC).", "a search for a step's saddles with the learned potential PET-MAD, 2 runs (94 to 150 atoms): 2,974 to 5,631 s each on 16 vCPUs (AMD EPYC, Intel Xeon).", "a search for a fragment's poses among spectators with the learned potential PET-MAD (150 atoms): 1,888 s on 16 vCPUs (Intel Xeon).", "rev-vdW-DF2 search for a saddle and its ends in our DFT code, with the learned potential PET-MAD choosing the steps, 2 runs (150 atoms): 1,890 to 2,119 s each on 16 vCPUs (AMD EPYC, Intel Xeon).", "r²SCAN+rVV10 single point on a slab in our DFT code, with a search for lower electronic states, 3 runs (140 to 150 atoms): 170 to 601 s each on 16 vCPUs (AMD EPYC, Intel Xeon).", "optB88-vdW single point on a slab in our DFT code, with a search for lower electronic states (140 atoms): 65 s on 16 vCPUs (AMD EPYC).", "RPBE single point on a slab in our DFT code, with a search for lower electronic states (140 atoms): 53 s on 16 vCPUs (AMD EPYC).", "optB88-vdW single point on a slab in our DFT code, with a search for lower electronic states, 2 runs (150 atoms): 225 to 344 s each on 32 vCPUs (AMD EPYC).", "RPBE single point on a slab in our DFT code, with a search for lower electronic states, 2 runs (150 atoms): 477 to 661 s each on 32 vCPUs (AMD EPYC, Intel Xeon).", "rev-vdW-DF2 force constants of an adsorbate by finite differences in our DFT code, 4 runs (150 atoms): 451 to 1,760 s each on 16 vCPUs (AMD EPYC, Intel Xeon).", "rev-vdW-DF2 single point on a slab in our DFT code, with a search for lower electronic states (150 atoms): 323 s on 32 vCPUs (AMD EPYC)."]}